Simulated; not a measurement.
{"material": "amorphous SiO₂/largely crystalline HfO₂ with an oxide layer of 75% Sr and 25% La", "family": "dipole layers between amorphous silica and largely crystalline hafnia", "design": {"dopant": "La", "codopant": "Sr", "share": 75}, "added_cations_1e14_per_cm2": {"La": 1.81, "Sr": 5.44}, "method": "Learned potentials made this structure. NEP89 quenched the two films, and PET-MAD relaxed them, and then, with every mass set to 25 u, melted the middle of the stack at 5000 K, held it at 3200 K for 4.5 ps, cooled it to 1400 K in 9 ps and then to 100 K, and relaxed it. r²SCAN at 500 eV (PAW, Γ point, dipole correction) then relaxed it for up to 12 steps, towards 0.12 eV/Å. Atoms tagged 0 stayed where the potentials put them, and those tagged 2 moved as one body. The undoped stacks' and crystalline oxides' values were calculated beforehand in the DFT code, with the same PAW files. A threshold shift is the vacuum step of a blank, which is the same stack with a layer of HfO₂, less this stack's.", "check_against_measurements": "This method missed its check: for six elements, differences between mean shifts were 0.32 V off, where 0.25 was allowed and predicting no change gives 0.44. That supports a large change's direction, and not its size. The other quantities are unchecked. Measured with Sr alone, in other stacks: the most negative of five caps of unknown dose (Kirsch et al., Applied Physics Letters, 2008), whose shifts were 0.25 to 0.6 V in size (Sivasubramani et al., VLSI Symposium 2007).", "limits": "There is no silicon channel, gate metal or fixed charge, and the layer was put at the interface by hand. The potentials have no explicit long-range electrostatics. PET-MAD's energies favour large dipoles more than r²SCAN's do, so it probably exaggerates differences between layers. The slab's free faces can set its gap. The melt's height is fixed by an assumed volume for each oxide, which the added thickness mostly repeats.", "note": "This is one small glass. Its step scatters from glass to glass by 0.6 to 1.2 V, depending on the layer, so only the mean of many is a prediction. A state's shares are as the DFT code divides it among the atoms, and another division would give other shares.", "zero_of_the_shifts": "The blank only adds HfO₂ to HfO₂, which should shift nothing, yet its vacuum step lies 0.26 ± 0.05 V from that of the stack with no layer, for an unknown cause. So the zero of these shifts is unsure by about that much, and those from the blank were mostly more negative than the measured ones.", "threshold_shift_of_all_cells_V": {"mean": -1.017, "standard_error": 0.077, "cells": 128, "mean_from_the_stack_with_no_layer": -0.752}, "r2SCAN": {"vacuum_step_hafnia_less_silica_eV": -0.457, "slab_gap_eV": 3.598, "highest_filled_state_shares": {"Si": 0.01, "O": 0.94, "Hf": 0.03, "Sr": 0.01, "La": 0.01}, "lowest_empty_state_shares": {"Si": 0.38, "O": 0.59, "Hf": 0.0, "Sr": 0.02, "La": 0.01}, "threshold_shift_V": -1.338, "largest_force_left_eV_per_angstrom": 0.346, "dopants": {"La": {"effective_coordination_number": 5.01, "oxygen_bond_angstrom": 2.415, "share_of_its_oxygens_on_Si": 0.67, "share_of_its_oxygens_on_Hf": 0.42}, "Sr": {"effective_coordination_number": 4.96, "oxygen_bond_angstrom": 2.511, "share_of_its_oxygens_on_Si": 0.6, "share_of_its_oxygens_on_Hf": 0.44}}, "Si_O_Si_bridges": 40, "oxygens_on_one_Si": 15, "O_O_bonds": 0}, "structure_from_the_learned_potentials": {"cell_angstrom": [10.5, 10.5, 29.0], "elements": "Si O O Si O O Si O O O O O O O O O O O Si Si O Si O O O O Si Si O O Si O O Si Si O Si O Si Si O O O O Si Si O O O O O O O Si Si O O O Si Si Si O O Si O O O Si O O O Si O O O O Hf O O O O Hf O O O O Hf O O O O O O Hf O Hf O O Hf O O O O Hf Hf Hf Hf Hf O Hf Hf Hf Hf O Hf Hf Hf O Hf O O O O Hf O Hf O O O O O O O O O O Hf O O Hf O Hf O O O Sr O O O O Sr Sr Sr Sr O La Sr La O O O", "tags": "00100110100011011001000010011011101100100111100001101101110010010111010111121121111211222212122221221222112121112122112211122111221212221122211211111111111111111", "positions_angstrom": [[9.808, 4.388, 5.93], [6.827, 3.411, 7.724], [10.242, 5.307, 10.107], [0.954, 9.727, 6.377], [6.502, 7.398, 5.381], [4.685, 6.73, 9.955], [3.0, 4.497, 9.102], [2.878, 5.903, 8.286], [8.842, 7.959, 9.587], [0.759, 0.532, 5.392], [5.803, 4.938, 5.933], [9.678, 7.114, 7.385], [7.861, 5.544, 12.042], [6.551, 4.925, 15.422], [9.866, 4.404, 7.544], [3.166, 8.49, 8.848], [8.68, 0.918, 13.771], [4.779, 7.23, 7.218], [6.358, 0.833, 6.365], [9.243, 2.373, 13.302], [8.28, 4.0, 5.536], [10.03, 7.358, 5.822], [0.396, 3.266, 5.437], [7.738, 0.859, 7.264], [6.525, 3.876, 10.319], [0.888, 8.255, 5.696], [6.811, 3.658, 6.127], [9.773, 9.258, 10.194], [3.597, 10.061, 10.854], [4.859, 0.7, 7.081], [0.194, 4.538, 8.873], [2.513, 7.579, 11.203], [6.361, 3.593, 13.023], [3.263, 0.778, 7.516], [5.806, 3.136, 9.058], [2.964, 4.922, 10.678], [3.914, 7.117, 8.561], [10.159, 9.804, 7.399], [6.975, 3.653, 14.561], [6.037, 6.415, 6.576], [4.265, 3.652, 8.542], [7.744, 7.515, 15.192], [5.412, 1.619, 9.656], [1.578, 3.748, 8.803], [3.653, 6.347, 11.222], [0.844, 1.93, 6.242], [7.196, 6.24, 7.735], [6.655, 10.052, 5.384], [10.175, 5.834, 5.255], [3.774, 2.754, 14.921], [0.335, 2.289, 13.237], [2.39, 1.992, 6.805], [0.956, 9.329, 9.971], [3.921, 1.13, 10.297], [7.415, 8.677, 5.778], [6.341, 2.326, 15.3], [3.561, 2.096, 11.484], [2.942, 1.092, 9.034], [9.21, 0.554, 7.911], [8.287, 7.394, 8.153], [4.778, 2.158, 16.003], [6.299, 2.237, 5.52], [8.869, 8.301, 5.134], [2.511, 8.937, 10.26], [10.222, 1.77, 7.442], [8.578, 2.949, 11.878], [9.683, 9.04, 11.758], [7.359, 4.048, 11.75], [7.6, 8.695, 7.421], [9.149, 0.138, 9.494], [2.43, 9.941, 7.045], [9.342, 7.736, 15.551], [6.037, 8.699, 16.897], [2.997, 9.883, 13.937], [6.083, 2.688, 19.864], [6.241, 8.993, 23.855], [7.874, 6.628, 19.724], [2.74, 2.578, 19.492], [2.743, 8.996, 23.857], [2.714, 8.77, 16.626], [5.894, 9.516, 14.004], [4.188, 9.183, 15.274], [1.13, 5.564, 13.528], [4.488, 6.59, 21.852], [9.721, 5.783, 20.004], [0.661, 8.348, 18.834], [4.486, 2.593, 23.428], [9.739, 6.554, 23.813], [0.99, 9.315, 22.043], [2.74, 3.741, 23.866], [4.913, 5.748, 17.846], [6.237, 1.3, 23.799], [9.959, 6.546, 16.381], [2.74, 10.43, 22.323], [0.982, 1.345, 21.844], [6.242, 10.431, 22.326], [4.486, 1.34, 21.843], [7.511, 5.762, 17.941], [9.741, 10.435, 22.329], [9.741, 8.998, 23.861], [1.342, 5.5, 17.944], [4.491, 9.313, 22.037], [7.99, 1.344, 21.847], [4.491, 7.847, 23.433], [1.026, 1.636, 19.778], [6.363, 9.44, 18.739], [0.987, 2.593, 23.433], [6.194, 4.061, 18.377], [6.234, 3.741, 23.856], [1.188, 6.466, 19.548], [6.159, 6.692, 16.39], [8.039, 1.734, 19.624], [7.992, 7.847, 23.434], [7.891, 0.326, 18.089], [6.238, 5.181, 22.332], [2.738, 5.182, 22.339], [4.433, 6.429, 19.717], [7.801, 3.031, 18.017], [0.99, 7.849, 23.438], [9.738, 1.302, 23.804], [6.245, 5.271, 20.177], [9.876, 2.714, 19.535], [2.634, 0.132, 20.247], [9.74, 5.184, 22.34], [7.993, 6.593, 21.851], [9.744, 9.666, 18.345], [9.674, 0.207, 20.149], [5.98, 7.794, 19.77], [7.99, 4.067, 22.046], [7.994, 9.316, 22.041], [3.021, 7.763, 19.389], [2.74, 6.554, 23.81], [0.966, 0.397, 18.125], [2.736, 1.299, 23.794], [0.989, 4.068, 22.051], [6.243, 6.551, 23.804], [2.507, 9.453, 18.459], [8.285, 8.404, 18.974], [4.485, 4.064, 22.041], [7.988, 2.595, 23.433], [9.737, 3.744, 23.866], [4.382, 1.503, 19.702], [4.848, 2.699, 17.536], [0.986, 6.596, 21.856], [6.345, 0.248, 20.258], [6.329, 7.254, 13.076], [4.674, 7.175, 15.18], [2.798, 5.362, 20.28], [4.811, 0.54, 15.942], [4.348, 6.096, 12.579], [1.847, 6.509, 15.716], [9.693, 4.464, 17.515], [2.398, 3.646, 13.055], [4.772, 1.049, 13.24], [4.449, 10.332, 18.516], [7.399, 10.409, 15.43], [0.546, 10.225, 13.54], [10.166, 6.504, 12.319], [9.388, 9.221, 16.354], [10.224, 8.006, 14.226], [8.6, 3.452, 14.45]]}, "structure_after_r2SCAN": {"cell_angstrom": [10.5, 10.5, 29.0], "elements": "Si O O Si O O Si O O O O O O O O O O O Si Si O Si O O O O Si Si O O Si O O Si Si O Si O Si Si O O O O Si Si O O O O O O O Si Si O O O Si Si Si O O Si O O O Si O O O Si O O O O Hf O O O O Hf O O O O Hf O O O O O O Hf O Hf O O Hf O O O O Hf Hf Hf Hf Hf O Hf Hf Hf Hf O Hf Hf Hf O Hf O O O O Hf O Hf O O O O O O O O O O Hf O O Hf O Hf O O O Sr O O O O Sr Sr Sr Sr O La Sr La O O O", "tags": "00100110100011011001000010011011101100100111100001101101110010010111010111121121111211222212122221221222112121112122112211122111221212221122211211111111111111111", "positions_angstrom": [[9.808, 4.388, 5.93], [6.827, 3.411, 7.724], [10.15, 5.04, 10.202], [0.954, 9.727, 6.377], [6.502, 7.398, 5.381], [4.683, 6.694, 9.939], [2.999, 4.501, 9.105], [2.878, 5.903, 8.286], [8.858, 7.949, 9.589], [0.759, 0.532, 5.392], [5.803, 4.938, 5.933], [9.678, 7.114, 7.385], [7.707, 5.481, 12.091], [5.832, 4.665, 15.576], [9.866, 4.404, 7.544], [3.242, 8.529, 8.858], [8.075, 0.74, 13.965], [4.779, 7.23, 7.218], [6.358, 0.833, 6.365], [8.716, 2.2, 13.596], [8.28, 4.0, 5.536], [10.03, 7.358, 5.822], [0.396, 3.266, 5.437], [7.738, 0.859, 7.264], [6.467, 3.872, 10.335], [0.888, 8.255, 5.696], [6.811, 3.658, 6.127], [9.808, 9.265, 10.176], [3.542, 10.083, 10.892], [4.859, 0.7, 7.081], [0.15, 4.41, 8.909], [2.502, 7.564, 11.149], [5.983, 3.698, 13.03], [3.263, 0.778, 7.516], [5.788, 3.137, 9.066], [2.939, 4.921, 10.678], [3.914, 7.117, 8.561], [10.159, 9.804, 7.399], [6.332, 3.482, 14.623], [6.037, 6.415, 6.576], [4.265, 3.652, 8.542], [6.931, 7.236, 15.625], [5.379, 1.622, 9.66], [1.585, 3.736, 8.789], [3.644, 6.343, 11.216], [0.844, 1.93, 6.242], [7.196, 6.24, 7.735], [6.655, 10.052, 5.384], [10.175, 5.834, 5.255], [3.012, 2.469, 14.796], [-0.188, 2.104, 13.646], [2.39, 1.992, 6.805], [0.957, 9.289, 9.858], [3.893, 1.168, 10.308], [7.415, 8.677, 5.778], [5.582, 2.1, 15.15], [3.425, 2.115, 11.469], [2.933, 1.07, 9.03], [9.21, 0.554, 7.911], [8.287, 7.394, 8.153], [4.035, 1.944, 15.898], [6.299, 2.237, 5.52], [8.869, 8.301, 5.134], [2.498, 8.931, 10.246], [10.222, 1.77, 7.442], [8.227, 2.825, 12.127], [9.753, 9.065, 11.739], [7.12, 4.005, 11.859], [7.6, 8.695, 7.421], [9.156, 0.142, 9.49], [2.43, 9.941, 7.045], [8.541, 7.502, 15.606], [5.107, 8.428, 17.038], [2.243, 9.496, 14.047], [5.166, 2.346, 19.906], [5.351, 8.684, 24.003], [6.982, 6.319, 19.872], [1.885, 2.231, 19.591], [1.853, 8.687, 24.005], [1.921, 8.504, 16.749], [5.219, 9.231, 14.187], [3.444, 8.854, 15.433], [0.796, 5.572, 13.576], [3.598, 6.282, 22.001], [8.829, 5.497, 20.168], [-0.214, 8.022, 18.962], [3.596, 2.284, 23.577], [8.849, 6.246, 23.962], [0.099, 9.006, 22.192], [1.849, 3.432, 24.014], [4.041, 5.466, 17.992], [5.347, 0.991, 23.948], [9.392, 6.327, 16.217], [1.85, 10.121, 22.471], [0.092, 1.036, 21.992], [5.351, 10.122, 22.475], [3.595, 1.031, 21.991], [6.656, 5.452, 18.087], [8.851, 10.126, 22.478], [8.851, 8.689, 24.01], [0.414, 5.152, 18.117], [3.6, 9.004, 22.186], [7.1, 1.035, 21.996], [3.601, 7.538, 23.581], [0.149, 1.32, 19.913], [5.498, 9.13, 18.869], [0.097, 2.284, 23.582], [5.334, 3.744, 18.469], [5.344, 3.432, 24.004], [0.294, 6.143, 19.707], [5.298, 6.396, 16.556], [7.178, 1.423, 19.746], [7.102, 7.538, 23.582], [7.03, 0.008, 18.195], [5.348, 4.872, 22.481], [1.848, 4.873, 22.487], [3.558, 6.124, 19.871], [6.97, 2.731, 18.145], [0.1, 7.54, 23.587], [8.848, 0.993, 23.952], [5.362, 4.953, 20.319], [9.003, 2.389, 19.692], [1.748, -0.203, 20.397], [8.85, 4.876, 22.488], [7.103, 6.284, 22.0], [8.892, 9.34, 18.47], [8.787, -0.119, 20.273], [5.11, 7.495, 19.918], [7.1, 3.758, 22.195], [7.104, 9.007, 22.189], [2.144, 7.444, 19.503], [1.85, 6.245, 23.958], [0.101, 0.075, 18.268], [1.845, 0.99, 23.943], [0.099, 3.759, 22.2], [5.353, 6.242, 23.952], [1.642, 9.14, 18.589], [7.411, 8.067, 19.034], [3.595, 3.755, 22.19], [7.098, 2.286, 23.582], [8.847, 3.435, 24.014], [3.489, 1.138, 19.905], [4.077, 2.609, 17.361], [0.096, 6.287, 22.004], [5.462, -0.076, 20.397], [6.26, 7.183, 13.252], [3.798, 6.844, 15.367], [1.918, 5.058, 20.427], [4.066, 0.316, 15.964], [4.331, 6.153, 12.577], [1.354, 6.052, 16.015], [8.788, 4.252, 17.44], [1.841, 3.517, 12.972], [3.854, 0.557, 13.272], [3.57, 10.048, 18.638], [6.641, 10.263, 15.576], [-0.185, 10.0, 13.976], [9.9, 6.51, 12.289], [8.725, 8.981, 16.405], [8.852, 7.847, 14.05], [7.968, 3.234, 14.73]]}, "run_times": ["melt and quench of 2 cells with the learned potential PET-MAD, 64 runs (161 atoms): 2,054 to 5,359 s each on 4 vCPUs (AMD EPYC, Intel Xeon).", "r²SCAN relaxation, 128 runs (161 atoms): 134 to 1,491 s each on 16 vCPUs (AMD EPYC, Intel Xeon).", "HSE06 single point, 4 runs (161 atoms): 350 to 534 s each on 16 vCPUs (AMD EPYC)."]}